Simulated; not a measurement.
{"formula": "Y2MgCu4Ga3", "space_group": "P-4m2", "property": "Bader charges", "method": {"name": "r²SCAN, with Bader's analysis of the density", "program": "our DFT code", "known_error": "In our tests on over 100 crystals, our DFT code's and VASP's mean charges of an element differed by 0.01 e in the median, and by about 0.3 e at most, in perchlorates, where our DFT code's match a calculation with all the electrons."}, "notes": ["Sites are numbered by element in the order of the structure's list, and are given only where an element's atoms differ by 0.05 e or more.", "A Bader charge is not an oxidation state: in a salt it's usually smaller, and in an alloy it also counts how the atoms share the space.", "Our own script averages the atoms' charges, and gives any maximum of the density on a bond between two like atoms of a non-metal or metalloid to those atoms.", "Electrons between the atoms, as in an electride, count as an atom's unless the density has a maximum there."], "structure": {"cell": {"a": 4.122, "c": 10.24}, "sites": [["Y", "2g", 0, 0.5, 0.2658], ["Mg", "1a", 0, 0, 0], ["Cu", "1c", 0.5, 0.5, 0.5], ["Cu", "1d", 0, 0, 0.5], ["Cu", "2g", 0, 0.5, 0.8558], ["Ga", "1b", 0.5, 0.5, 0], ["Ga", "2g", 0, 0.5, 0.6255]], "relaxed_in": "r²SCAN", "starting_structure": "a calculated one from the Alexandria database"}, "values": {"mean_charges_e": {"Y": 1.72, "Mg": 1.49, "Cu": -0.87, "Ga": -0.49}, "charges_of_unlike_sites_e": {"Cu1": -0.49, "Cu2": -0.47, "Cu3": -1.25, "Ga1": -0.67, "Ga2": -0.4}, "mean_basin_volumes_Å3": {"Y": 16.4, "Mg": 6.4, "Cu": 19.1, "Ga": 19.5}}, "ground_state": {"method": "r²SCAN", "program": "our DFT code", "energy_above_hull_meV_per_atom": 50, "magnetic_order": "none"}, "run_times": {"this_property": ["Our DFT code, r²SCAN single point with Bader charges (10 atoms, 486 k-points): 32 s on 4 vCPUs (AMD EPYC)."]}}